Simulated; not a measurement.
{"formula": "MgF2", "space_group": "Pbcn", "property": "point defect", "of": {"defect": "Cl on F's site"}, "method": {"name": "HSE06 supercell at one k-point, with the atoms held where r²SCAN left them after a search in PBEsol, and corrected for its size", "program": "VASP 6.6.1, with our DFT code for the band gap and the permittivities, and pydefect 0.10.1 for the correction", "known_error": "This sort of defect wasn't checked systematically, but donors' levels deeper than 0.1 eV were 0.3 eV from measured ones on average, and anion vacancies' 0.5 eV."}, "notes": ["Charges from +2 to −2 were calculated, in a supercell of 96 atoms whose images lie 10.7 Å apart. There, at one mean-value k-point, away from Γ, VASP relaxed 14 defect structures with PBEsol, and then, with r²SCAN, the best at each charge that the defect held. A relaxation stops, often at its first step in the second functional, once it is predicted to gain under 4 meV more in the first or 8 meV in the second, and that gain is counted. One that runs out of steps may have up to 50 meV left. The size correction (after Kumagai and Oba) uses a static permittivity of 5.3 to 5.5 by axis.", "An electron that might trap itself beside it wasn't sought. Only the nearest neighbours are listed, so longer bonds may be left out.", "The remaining notes are on the crystal's structure and ground state.", "The gap of a halide in r²SCAN is typically 25 to 35% too narrow, by our tests."], "caution": "Some of these results are doubtful; see the notes after them.", "structure": {"cell": {"a": 4.582, "b": 5.554, "c": 5.045}, "sites": [["Mg", "4c", 0, 0.1565, 0.25], ["F", "8d", 0.2297, 0.1151, 0.5822]], "relaxed_in": "r²SCAN", "starting_structure": "a calculated one from the Materials Cloud three-dimensional crystals database, as copied in the data set Massive Atomic Diversity"}, "values": {"host_band_gap_eV": 9.66, "stable_charges": [2, 1, 0], "transition_levels": [{"charges": "+2/+1", "above_valence_band_eV": 0.8, "below_conduction_band_eV": 8.87}, {"charges": "+1/0", "above_valence_band_eV": 1.93, "below_conduction_band_eV": 7.73}]}, "ground_state": {"method": "r²SCAN", "program": "our DFT code", "energy_above_hull_meV_per_atom": 7, "magnetic_order": "none"}, "notes_on_the_results": {"notes": ["VASP then ran HSE06 on three of the defect's structures and on the perfect cell, with the atoms held. Those are the states that were stable in r²SCAN or might become so, and the hybrid hasn't tested any other charge. The valence-band top is the perfect cell's highest level, moved by r²SCAN's step from its k-point to the true top, and the gap of 9.7 eV is HSE06's by our DFT code.", "As the Fermi level rises through the gap, the defect's charge goes from +2 to +1, then 0. (+2/+1) lies 0.80 eV above the valence-band top and 8.87 eV below the conduction-band bottom. (+1/0) lies 1.93 eV above the valence-band top and 7.73 eV below the conduction-band bottom. No negative state was found to be stable in the gap.", "Counting from the valence-band top, the study from r²SCAN's energies, in the same gap, has (+2/+1) at 0.59 eV; (+1/0) at 2.06 eV.", "At a charge of 0, it has 3 Mg at 2.26 to 2.32 Å, where F had 3 Mg at 1.96 to 2.02 Å, and lies 0.3 Å off the site. At a charge of +1, with one unpaired electron and 69% of the atoms' spin on one Cl, it has 3 Mg at 2.34 to 2.45 Å and 7 F at 2.38 to 2.84 Å, where F had 3 Mg at 1.96 to 2.02 Å and 6 F at 2.60 to 3.00 Å, and lies 0.4 Å off the site. At a charge of +2, it has 1 F at 1.76 Å, where F had 3 Mg at 1.96 to 2.02 Å (of which 3 Mg are now 2.41 to 2.56 Å away), and lies 0.4 Å off the site, and 2 F atoms have moved 0.8 to 0.9 Å towards the defect's site.", "At a charge of +2, HSE06 leaves a force of 0.8 eV/Å, net of any in the perfect cell, on an atom, so that state might gain up to some tenths of an eV by relaxing.", "In the study in r²SCAN, the last hole at a charge of +2 is bound hardly more deeply, if at all, than one that traps itself in the perfect crystal, which gains 1.80 eV with its self-interaction avoided. So it may belong or pass to the host, and that charge may not be stable. HSE06 often makes so wide a gap too narrow, by a few tenths of an eV or, in the widest, by over 2 eV, so levels may lie further from one edge or both than is given, and one just inside the true gap may be missed.", "The remaining notes are on the crystal's structure and ground state.", "The crystal lies 7 meV per atom above another structure of this formula, one from the Materials Project in space group P4_2/mnm."]}, "run_times": {"this_property": ["Our DFT code, r²SCAN single point (12 atoms, 72 k-points): 3 s on 4 vCPUs (AMD EPYC 9R05).", "Our DFT code, HSE06 single point with band energies (12 atoms, 54 k-points, bands at 1 k-point): 17 s on 16 vCPUs (AMD EPYC).", "Our DFT code, r²SCAN single point with band energies (12 atoms, 192 k-points, bands at 4 k-points): 9 s on 4 vCPUs (AMD EPYC).", "Our DFT code, r²SCAN DFPT Γ-point phonons, permittivity and Born charges with their ground state (12 atoms, 72 k-points, further k-points of its own for the field's response): 13 s on 16 vCPUs (AMD EPYC).", "pydefect, finite-size charge corrections, 17 runs: 2 to 3 s each on 4 vCPUs (AMD EPYC), summing to 46 s.", "Its runs, timed or not, include those on the perfect crystal, and the semilocal search for the defect's structures."]}}